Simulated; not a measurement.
{"formula": "Mg2SnN", "space_group": "P6_3/mmc", "property": "electric field gradients and quadrupole couplings", "method": {"name": "r²SCAN", "program": "dft", "known_error": "In our tests on 74 crystals, 83 quadrupole couplings of various elements lay typically 10% from the measured ones, and within 25% four times in five, though small ones can be far off."}, "notes": ["The gradients are for atoms at rest. Vzz is the tensor's principal value of largest size. A coupling is the size of eQVzz/h, for the isotope's tabulated quadrupole moment Q (Stone, IAEA, INDC(NDS)-0833, 2021).", "Spin–orbit coupling is left out, which can move the gradients at and beside Sn. In our tests it moved some heavy elements' by next to nothing, and Bi's in Bi₂Se₃ by over half."], "caution": "Some of these results are doubtful; see the notes after them.", "structure": {"cell": {"a": 3.225, "c": 15.002}, "sites": [["Mg", "4f", "1/3", "2/3", 0.5679], ["Sn", "2c", "1/3", "2/3", 0.25], ["N", "2a", 0, 0, 0]], "relaxed_in": "r²SCAN", "starting_structure": "a calculated one, made by putting other elements into a structure from the Materials Project or the Crystallography Open Database and relaxing it with the learned potential PET-OMat"}, "values": {"sites": {"Mg": {"Vzz_1e21_V_per_m2": 1.61, "asymmetry": 0.0, "isotope": "25Mg", "quadrupole_coupling_size_MHz": 7.73, "highest_NQR_line_MHz": 2.32}, "Sn": {"Vzz_1e21_V_per_m2": -24.5, "asymmetry": 0.0}, "N": {"Vzz_1e21_V_per_m2": 2.36, "asymmetry": 0.0, "Vzz_axis": "along c", "isotope": "14N", "quadrupole_coupling_size_MHz": 1.17, "highest_NQR_line_MHz": 0.874}}}, "ground_state": {"method": "r²SCAN", "program": "dft", "energy_above_hull_meV_per_atom": 58, "magnetic_order": "none"}, "notes_on_the_results": {"notes": ["By Löwdin's projections, N's p orbital along the axis of Vzz holds 1.65 electrons, and the two across it 1.72 each on average. These counts move charge from anions to cations, so they compare only between sites with like neighbours, and to about 0.03 electron. In our tests an imbalance of under 0.2 electron followed the gradient poorly.", "At Mg and Sn, a coarser mesh of k-points may change the gradient by up to a quarter, or by 0.04 × 10²¹ V/m² where it is small."]}, "run_times": {"this_property": ["r²SCAN single point with electric field gradients (8 atoms, 3,750 k-points): 9 s on 16 vCPUs (AMD EPYC).", "r²SCAN single point with electric field gradients (8 atoms, 2,000 k-points): 15 s on 4 vCPUs (AMD EPYC).", "r²SCAN single point (8 atoms, 900 k-points): 12 s on 4 vCPUs (AMD EPYC).", "Together these used 4.2 vCPU-minutes."]}}